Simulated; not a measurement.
{"formula": "SrY2Ag", "space_group": "P4mm", "property": "magnetic ground state among collinear orders", "method": {"name": "r²SCAN", "program": "dft", "known_error": "On metals with no moment on V to Ni or in an f shell in our tests, it told rightly whether a magnet has a net moment or is an antiferromagnet in 4 of 7, gave moments to 7 of 18 that have no magnetic order, and made weak magnets' moments several times too large. Its competing phases and elements may have used any of our builds. Put on one zero, their energies agreed within 0.13 meV per atom in nine of ten, but about one magnetic run in fifty ended in another state."}, "notes": ["The moments are spins alone, and a site's is that within a sphere whose radius is about 0.4 of its atom's shortest bond.", "A label such as Y1 counts that element's sites, in the structure's order.", "The polarisation is averaged over about 0.1 eV.", "r²SCAN can give a metal moments that are too large, or that the real one lacks, and can choose the wrong order."], "caution": "Some of these results are doubtful; see the notes after them.", "values": {"magnetic_order": "ferromagnetic", "kind_of_order_is_decided_in_this_method": true, "net_moment_μB_per_formula_unit": 1.73, "magnetisation_T": 0.16, "site_moments_μB": {"Sr": 0.08, "Y1": 0.22, "Y2": 0.54}, "spin_polarisation_at_fermi_level_percent": 33, "list_of_orders": [{"order": "parallel spins", "energy_meV_per_magnetic_atom": 0}, {"order": "spins opposed in none of the Y2–Y2 pairs at 3.74 Å, none at 5.29 Å and all of the Y1–Y2 pairs at 7.41 Å", "energy_meV_per_magnetic_atom": 24}, {"order": "spins opposed in none of the Y2–Y2 pairs at 3.74 Å, none at 5.29 Å and all of the Y1–Y2 pairs at 7.41 Å (0.2 to 0.5 μB on only 3/4 of the Y)", "energy_meV_per_magnetic_atom": 40}]}, "structure": {"cell": {"a": 3.744, "c": 9.287}, "sites": [["Sr", "1a", 0, 0, 0], ["Y", "1a", 0, 0, 0.4023], ["Y", "1b", 0.5, 0.5, 0.6579], ["Ag", "1b", 0.5, 0.5, 0.2375]], "relaxed_in": "r²SCAN", "starting_structure": "a calculated one from the Alexandria database"}, "ground_state": {"method": "r²SCAN", "program": "dft", "energy_above_hull_meV_per_atom": 85}, "notes_on_the_results": {"notes": ["By their coarse meshes of k-points, the list's energies can be several meV off.", "This is the lowest state found from 11 collinear starts. The list's distances and energies, per magnetic atom, are from rougher runs with fewer k-points, on the structure relaxed from parallel spins. With the full k-points, and relaxed only where that promised a gain, the best other state lies 24 meV per magnetic atom higher. The list leaves out further states, from +54 up. The atoms that count as magnetic here are half of the Y."]}}